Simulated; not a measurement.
{"formula": "Ba3Eu2MoO9", "space_group": "C2/m", "property": "orbital make-up of the electronic states", "method": {"name": "r²SCAN, with Löwdin's projections of the states", "program": "our DFT code", "known_error": "In our tests on 61 crystals, our DFT code and VASP agreed within 0.05 eV on a centre and 1 point on a share nine times in ten, but another choice of orbitals often changes a share by 10 to 60% of itself, and typically moves a centre by 0.1 eV, or by 0.3 for an early metal's d and 0.7 for a metal's p."}, "notes": ["Our DFT code projects the states on free atoms' orbitals, made orthogonal by Löwdin's method, and our own script averages over energy, so counts and shares are approximate.", "A shell's centre is the mean energy of the middle 80% of its filled states, over all its element's atoms, and its marks are the means around their 10% and 90% points. Its count includes its share of the bonds, so a formally empty shell has one too.", "What a shell has below the lowest energy that is counted, as in the 2s bands of N, O and F, is left out, so its count can be short.", "Energies are from the valence-band top, and states are counted down to −12 eV, or −17 for Ba 5p. A shell may have gaps between its marks, so its centre is a mean and needn't be a level. Weight in a distant band can pull a mark far out, and the centre too.", "The shares of the highest filled and the lowest empty state are means over any states that are degenerate with them. Those within 0.3 eV can differ, since a flatter band nearby can outweigh that state.", "The rest of the states lies in shells that aren't named, such as most elements' outer s, or in no orbital, as between the atoms. Most metals' empty p shells aren't projected on, so their neighbours' counts and shares take in part of that weight.", "The empty d shell of Ba is projected on for the shares, and not for the counts.", "The d shells of Ba and Eu are wide enough to take in part of the neighbours' states, so their weight in the filled states can be too high.", "These states are calculated without spin–orbit coupling, which would split Ba 5p and Eu 4f.", "The remaining notes are on the crystal's structure and ground state.", "r²SCAN puts Eu's filled 4f levels too high, which narrows the gap of a compound of divalent Eu or closes it, and its volume can be 5% too small. It also binds trivalent Eu too weakly, by about 0.6 eV for each Eu atom beyond its usual error, in our test against measurement.", "Beside the open 4f shell of trivalent Ce, Eu or Yb, the gap in r²SCAN usually opens at the 4f levels, and was 4 to 8 times too narrow in our tests on five oxides.", "r²SCAN can choose the wrong magnetic order, or give one to a crystal that really has none."], "caution": "The crystal's structure or ground state is in some doubt; see the notes after the results.", "structure": {"cell": {"a": 10.593, "b": 6.053, "c": 7.473, "beta": 90.05}, "sites": [["Ba", "2a", 0, 0, 0], ["Ba", "4i", 0.3354, 0, 0.314], ["Eu", "4i", 0.331, 0, 0.823], ["Mo", "2c", 0, 0, 0.5], ["O", "2b", 0, 0.5, 0], ["O", "4e", 0.25, 0.25, 0], ["O", "4i", 0.129, 0, 0.6784], ["O", "8j", 0.0914, 0.2268, 0.3714]], "relaxed_in": "r²SCAN", "starting_structure": "a guess, made by putting other elements into another crystal's structure, and relaxing or resizing it with learned potentials"}, "values": {"filled_shells": {"Ba 5p": {"electrons_per_atom": 5.9, "centre_eV": -12.37, "lower_mark_eV": -12.6, "upper_mark_eV": -11.9}, "Eu 5d": {"electrons_per_atom": 1.3, "centre_eV": -3.16, "lower_mark_eV": -5.0, "upper_mark_eV": -2.1}, "Eu 4f": {"electrons_per_atom": 6.2, "centre_eV": -1.2, "lower_mark_eV": -2.4, "upper_mark_eV": -0.5}, "Mo 4d": {"electrons_per_atom": 3.3, "centre_eV": -5.44, "lower_mark_eV": -5.9, "upper_mark_eV": -4.8}, "O 2p": {"electrons_per_atom": 4.9, "centre_eV": -2.9, "lower_mark_eV": -5.2, "upper_mark_eV": -1.6}}, "shares_within_0.3_eV_of_the_valence_band_top_percent": {"Eu 4f": 69, "O 2p": 25, "Eu 5d": 2, "Mo 4d": 1, "Ba 5d": 1, "the rest": 3}, "shares_within_0.3_eV_of_the_conduction_band_bottom_percent": {"Eu 4f": 88, "O 2p": 8, "Mo 4d": 1, "Eu 5d": 1, "the rest": 2}, "shares_of_the_highest_filled_state_percent": {"Eu 4f": 59, "O 2p": 36, "Eu 5d": 1, "the rest": 3}, "shares_of_the_lowest_empty_state_percent": {"Eu 4f": 96, "O 2p": 2, "Mo 4d": 1, "Ba 5d": 1, "the rest": 1}, "other_spins_edge_below_the_valence_band_top_eV": 1.35, "other_spins_edge_above_the_conduction_band_bottom_eV": 1.05, "top_and_bottom_have_opposite_spins": false}, "ground_state": {"method": "r²SCAN", "program": "our DFT code", "energy_above_hull_meV_per_atom": 31, "magnetic_order": "ferromagnetic", "kind_of_order_is_decided_in_this_method": false}, "notes_on_the_results": {"notes": ["The highest energy at which Ba 5p holds most of the states is −12.04 eV, and the next band begins 6.05 eV above that.", "The remaining notes are on the crystal's structure and ground state.", "The crystal's relaxation began in space group P-3m1 with 15 atoms in the primitive cell, and didn't keep that symmetry.", "Another structure of this formula, one built by analogy with a form of Ba₃Er₂MoO₉, in space group C2/c, lies 19 meV per atom below the crystal.", "Its Eu has a moment of about 6 μB, which marks it as trivalent, or nearly so. The real trivalent ion has no moment in its ground state, since its orbital moment, which is left out here, cancels its spin. r²SCAN also puts its one empty majority-spin 4f level at or just above the Fermi level, which closes any real gap or makes it far too narrow.", "The magnetic order is undecided, since the lowest states are too close to rank with confidence."]}, "run_times": {"this_property": ["Our DFT code, r²SCAN single point with density of states, 2 runs (30 atoms, 7×7×7 k-mesh, 11×11×11 k-mesh for the density of states, spin-polarised): 17 to 22 min each on 16 vCPUs (Intel Xeon).", "Of these, the runs added for the analysis of the shells (methods run: r²SCAN) used 5.9 vCPU-hours.", "Of these, the runs added for the analysis of the band edges (methods run: r²SCAN) used 4.5 vCPU-hours.", "A calculation may also rest on runs that weren't added for it."]}}